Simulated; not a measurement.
{"formula": "Mn3Si", "space_group": "Fm-3m", "property": "phonon-limited electrical resistivity", "method": {"name": "Harmonic phonons and their coupling to each spin's electrons by linear response in PBEsol, without spin–orbit coupling, and then the Boltzmann equation with the spins held in the ground state's order, whose result our own script scales to the converged plasma energies", "program": "dft", "known_error": "It leaves out magnons and disorder of the spins, and in our tests it gave 0.24 to 0.79 times the measured resistivities of seven magnets that are ordered at 300 K, and Fe's current a polarisation of 21%, against 77% measured in a film (arXiv:2412.20531). Those tests had a wider smearing, of Methfessel and Paxton's kind, than this run, whose Gaussian of 0.05 eV we haven't tested against measurements."}, "notes": ["The mesh of phonons stands for a supercell 12 Å wide.", "The current is shared between the spins by Ziman's formula, as if only phonons scattered, and no collision flipped a spin.", "Magnons and disorder of the spins are left out. They add to the resistivity and mix the two spins' currents, the more so the nearer the ordering temperature is, which isn't calculated here.", "A magnet's phonons are interpolated plainly, with no correction from the mesh for the Fermi surface, which can put λ a fifth or more off.", "These numbers are for spins that are held in order, which can itself make directions differ. If the real crystal orders only below 300 K, or not at all, then at 300 K its current isn't polarised, and any disordered moments may scatter more than the phonons do.", "It's in PBEsol since the DFT code's linear response in r²SCAN doesn't take magnets.", "The remaining notes are on the crystal's structure and ground state.", "A real form can lie above another if it is made at high pressure or temperature. DFT can also misrank two forms, as r²SCAN puts rutile above anatase, and hcp Co above bcc.", "r²SCAN can give a metal moments that are too large, or that the real one lacks, and can choose the wrong order.", "r²SCAN's large moments on Mn made several metals' volumes over 5% too large in our tests."], "caution": "Some of these results are doubtful; see the notes after them.", "values": {"resistivity_300K_microohm_cm": 41, "current_weighted_mean_free_path_300K_nm": 12, "currents_spin_polarisation_towards_the_majority_percent": -28, "carriers_by_spin": {"majority": {"plasma_energy_eV": 2.9, "states_at_fermi_level_per_eV_per_atom": 0.96, "electron_phonon_coupling_lambda": 0.8, "transport_electron_phonon_coupling": 0.88}, "minority": {"plasma_energy_eV": 1.0, "states_at_fermi_level_per_eV_per_atom": 0.093, "electron_phonon_coupling_lambda": 0.057, "transport_electron_phonon_coupling": 0.06}}}, "measured": ["The measured Néel temperature is about 25 K (quoted by Leitão et al., arXiv:1202.1173, 2012).", "The measured resistivity is 160 μΩ cm, at 300 K, by a four-probe technique, on a single crystal (Steckel et al., arXiv:1309.1636, 2013).", "A measured resistivity includes scattering by defects, and in a magnet by spins.", "Measured: resistivity 160 μΩ cm (293 K)."], "structure": {"cell": {"a": 5.645}, "sites": [["Mn", "4a", 0, 0, 0], ["Mn", "8c", 0.25, 0.25, 0.25], ["Si", "4b", 0.5, 0.5, 0.5]], "relaxed_in": "r²SCAN", "starting_structure": "a measured one from the Crystallography Open Database"}, "ground_state": {"method": "r²SCAN", "program": "dft", "energy_above_hull_meV_per_atom": 80, "magnetic_order": "ferrimagnetic"}, "notes_on_the_results": {"notes": ["The values aren't for the structure given, but for the one to which it relaxes again in PBEsol, where its volume is 4.2% smaller. The moments within its atoms' spheres are 38% below the ground state's, and its net moment is 1.08 μB per formula unit, against the ground state's 1.00.", "Any mean free path isn't scaled to the converged plasma energies, and its convergence wasn't checked. With an eighth of the points on the mesh for the Fermi surface, the resistivity differs by 4%. For any spin that carries much of the current, the full mesh's density of states is within 3% of the converged one. The phonons' own mesh wasn't refined. The phonons were calculated directly at none of the wavevectors that would double the primitive cell, so an instability there could be missed.", "The remaining notes are on the crystal's structure and ground state.", "The crystal lies 80 meV per atom above another structure of this formula, one from our own calculations in space group I4/mmm."]}, "run_times": {"this_property": ["PBEsol single point (4 atoms, 6×6×6 k-mesh, spin-polarised): 5 s on 4 vCPUs (AMD EPYC).", "PBEsol relaxation, 2 runs (4 atoms, spin-polarised): 7 s (1,024 k-points, 5 steps) and 14 s (17×17×17 k-mesh, 4 steps) on 4 vCPUs (AMD EPYC).", "PBEsol DFPT electron–phonon coupling with its ground state and Boltzmann resistivity (4 atoms, 15×15×15 k-mesh, 3×3×3 q-mesh, 26×26×26 fine k- and q-mesh, spin-polarised): 14 min on 16 vCPUs (Intel Xeon).", "Together these used 3.7 vCPU-hours."]}}